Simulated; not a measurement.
{"formula": "Ca2Ge3", "space_group": "Cmcm", "property": "Bader charges", "method": {"name": "r²SCAN, with Bader's analysis of the density", "program": "our DFT code", "known_error": "In our tests on over 100 crystals, our DFT code's and VASP's mean charges of an element differed by 0.01 e in the median, and by about 0.3 e at most, in perchlorates, where our DFT code's match a calculation with all the electrons."}, "notes": ["Sites are numbered by element in the order of the structure's list, and are given only where an element's atoms differ by 0.05 e or more.", "A Bader charge is not an oxidation state: in a salt it's usually smaller, and in an alloy it also counts how the atoms share the space.", "Our own script averages the atoms' charges, and gives any maximum of the density on a bond between two like atoms of a non-metal or metalloid to those atoms.", "Electrons between the atoms, as in an electride, count as an atom's unless the density has a maximum there."], "values": {"mean_charges_e": {"Ca": 1.38, "Ge": -0.92}, "charges_of_unlike_sites_e": {"Ca1": 1.42, "Ca2": 1.34, "Ge1": -0.87, "Ge2": -0.68, "Ge3": -1.21}, "mean_basin_volumes_Å3": {"Ca": 15.1, "Ge": 30.1}}, "structure": {"cell": {"a": 4.436, "b": 27.255, "c": 3.984}, "sites": [["Ca", "4c", 0, 0.0763, 0.25], ["Ca", "4c", 0, 0.7968, 0.25], ["Ge", "4c", 0, 0.3753, 0.25], ["Ge", "4c", 0, 0.4726, 0.25], ["Ge", "4c", 0, 0.6827, 0.25]], "relaxed_in": "r²SCAN", "starting_structure": "a calculated one from the Alexandria database"}, "ground_state": {"method": "r²SCAN", "program": "our DFT code", "energy_above_hull_meV_per_atom": 89, "magnetic_order": "none"}, "run_times": {"this_property": ["Our DFT code, r²SCAN single point with Bader charges (10 atoms, 360 k-points): 42 s on 4 vCPUs (AMD EPYC)."]}}